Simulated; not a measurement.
{"formula": "SrMg9Zn2", "space_group": "I4_1/amd", "property": "optical response and colour of a metal", "method": {"name": "r²SCAN", "program": "dft", "known_error": "In our tests on 21 metals, its reflectance near 633 nm missed the measured one by 4 percentage points in the median, but by 19 to 28 in copper, TiN and AuAl₂, and in an earlier test by 38 in VN."}, "notes": ["The spectrum is that of independent particles, without local fields or spin–orbit coupling. The free electrons' damping isn't calculated, but taken as 0.1 eV. The transitions between bands are smeared by 0.1 eV, and their lifetimes, which would smooth peaks and dips, are left out.", "A reflectance is a flat surface's at normal incidence, and the colour is that of its mirror reflection in daylight. They and ε are means over polarisations. The film is free-standing and has that mean ε, and the sunlight is AM1.5G. The sphere is far smaller than the wavelength, and a value for a range is a mean over photon energy.", "The lowest plasmon is taken as the first energy at which ε₁ rises through zero with an ε₂ under 2, or under 5 if that zero is sharp. The strongest peak of energy loss can lie far higher. Over 8 eV ε₁ often grazes zero, so the plasmon can be many eV wide, and another zero could have counted. Its energy hasn't been tested against measurement."], "structure": {"origin_choice": 2, "cell": {"a": 12.021, "c": 7.65}, "sites": [["Sr", "4a", 0, 0.75, 0.125], ["Mg", "4b", 0, 0.25, 0.375], ["Mg", "32i", 0.1234, 0.0505, 0.1891], ["Zn", "8d", 0, 0, 0.5]], "relaxed_in": "r²SCAN", "starting_structure": "a calculated one from the Alexandria database"}, "values": {"unscreened_plasma_energy_of_free_electrons_eV": 3.34, "least_unscreened_plasma_energy_over_polarisations_eV": 2.96, "polarisation_of_plasmon_and_onset": "across c", "lowest_plasmon_eV": 10.63, "interband_onset_eV": null, "reflectance_percent": {"450 nm": 82, "550 nm": 79, "633 nm": 80, "650 nm": 79}, "permittivity_at_633_nm": {"ε1": -25, "ε2": 21}, "interband_ε2": {"0.5 eV": 99, "0.75 eV": 99, "1 eV": 90, "1.25 eV": 62, "1.5 eV": 41, "2 eV": 19, "3 eV": 5.3, "5 eV": 1.2}, "plasmonic_quality_−ε1/ε2_at_633_nm": 1.2, "colour_CIELAB": {"L*": 91, "a*": 0, "b*": -2, "C*": 2}, "sunlight_absorbed_by_an_opaque_piece_percent": 21, "daylight_through_a_10_nm_film_percent": 19, "width_of_hyperbolic_range_eV": 0.0, "absorption_of_a_small_sphere_in_water_um2_per_um3": {"400 to 700 nm": 8.9, "700 to 1350 nm": 2.2}, "mean_interband_ε2_from_800_to_2500_nm": 78}, "ground_state": {"method": "r²SCAN", "program": "dft", "energy_above_hull_meV_per_atom": 0, "magnetic_order": "none"}, "notes_on_the_results": {"notes": ["The free electrons' plasma energy is 3.34 eV (3.5 across c and 3.0 along c). The plasmon is given for light polarised across c, where the crystal conducts best. With the transitions between bands, the lowest plasmon lies at 10.63 eV, where that polarisation's ε₁ rises through zero and ε₂, with the free electrons' part, is 0.15.", "For light polarised across c, the ε₂ of the transitions between bands is already over 1 at 0.3 eV, the lowest energy that is looked at, so no onset is given. A clear window, in which it stays under 1 just above the plasmon, is looked for only where the plasmon lies under 5 eV.", "At 633 nm, depending on the polarisation, it reflects 80% across c and 78% along c, a contrast of 3 points by the unrounded values.", "The absorption of a small sphere of it in water has no strong, clear peak between 0.5 and 5 eV, but rises to 404 μm² per μm³ by 5 eV. The sphere's plasmon needs ε₁ near −3.5 and a small ε₂.", "From 0.3 eV, the lowest energy that is looked at, to 0.91 eV, ε₁ is negative for one polarisation and positive for another. But to count as hyperbolic it has to be larger in size than ε₂ in both, and no such range is 0.05 eV wide. Within that stretch it comes nearest at 0.34 eV, where ε is −33 + 172i across c and 21 + 95i along c."]}, "run_times": {"this_property": ["r²SCAN single point with independent-particle optics (24 atoms, 108 k-points, 54-point k-mesh for the optics, 290 bands, k·p interpolation between the k-points): 54 s on 16 vCPUs (AMD EPYC)."]}}